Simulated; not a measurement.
{"film": "amorphous InGaZnO₄ of low density (4.75 g/cm³)", "defect": "an oxygen vacancy", "method": "Plane-wave PAW DFT in VASP 6.6.1, with the potentials In_d, Ga_d_GW, Zn, O and H, at 450 eV, in a periodic amorphous cell of about 72 metal atoms, made self-consistent at the one k-point (¼, ¼, ¼). Each run begins with a rough one in PBEsol, which in a charged cell gives a BRMIX warning, as it starts from neutral atoms. Every run is a single point at a structure that r²SCAN relaxed in our DFT code, in a cell that a learned potential had quenched. A defect's structure is a minimum from a search about one site. It needn't be the lowest there, nor its charge the stable one. The cell has one defect for about 100 O, and a uniform background cancels any charge. Its O are matched to the perfect film's by the least movement, which also names any vacant site, and a distance from the defect is from the nearest of that site and its H. r²SCAN and LAK are meta-GGAs, and HSE06 is a screened hybrid. A hyperfine coupling, as ESR or ENDOR sees it, is between the cell's one unpaired electron and a nucleus, with the atoms at rest, scalar relativity and no spin–orbit coupling. It has an isotropic (Fermi contact) part and a dipolar one, and its principal values include both. The core's polarisation is included for O, and left out for the metals. The nuclear g-factors are 5.586 for ¹H, −0.758 for ¹⁷O, 1.231 for ¹¹⁵In, 1.344 for ⁶⁹Ga and 0.350 for ⁶⁷Zn, from PySCF's table. An atom's spin is that within its own sphere, so the atoms' spins add up to less than one, and H's small sphere holds only about 37% of a neutral H atom's. The spread is the share of the atoms over which the spin lies, by the participation ratio of their spins' sizes. The pattern's standard deviation is that in field of all the ESR lines together, resolved splittings included, from the couplings of all the cell's In, Ga and H, taken as those isotopes, over all directions, at a g of 2 and in a much greater field. It isn't one line's width, and where one nucleus gives most of it, ESR may see separate lines. In, Ga and Zn count as bonded to O within 2.65, 2.35 and 2.5 Å, and to H within 2.45, 2.2 and 2.25, and H to O within 1.3.", "film's_making": "The film is modelled by 8 cubic, periodic and stoichiometric cells of 168 atoms, with no surface and no hydrogen of their own. A learned potential cooled each from a melt, at 10 K/ps from 1,900 to 700 K, in a swollen box that it then released, which left it less dense, with wider voids. r²SCAN relaxed the cells to zero pressure, though a cube keeps a shear stress of about 1 GPa, and aged them: it put a vacancy (neutral, and +2) or a proton at each O, or a hydride beside each metal atom, relaxed, undid that and relaxed again, and kept any form that was over 0.04 eV lower with no O–O or metal–metal bond. A wider search can still find lower ones. A sputtered or ALD film isn't made so, and its structure may differ.", "known_errors": "Such a form is almost never the stable one, and many sites have none. Of about 2,100, 99% lay over the mean of the two neighbouring charges in HSE06, and a neutral H atom by 1.7 to 3.2 eV. In eight small radicals in r²SCAN, each element's largest principal values were on average within 3% of those of PySCF with all electrons. In another, whose spin lies in a p orbital of O, r²SCAN's isotropic part there was 50% too large, and HSE06's 4%. At a Zn with spin in its d shell, the core's term that is left out can exceed the isotropic coupling. In six defects' cells in r²SCAN, four k-points moved the largest isotropic coupling by at most 3%, though in three the gap closed, so a larger cell, which wasn't tried, might not hold the electron so. LAK's and HSE06's values are at r²SCAN's structure, and would differ at their own. No second code has repeated a film.", "lab_check": "Against the largest principal values at ten nuclei, of interstitial Zn in ZnSe, H in CaF₂, muonium in MgO and the radicals ZnH, GaO and InO, HSE06's median miss was 5%, with eight within 30%, which passes our bars of 15% and three quarters. r²SCAN's was 5%, and LAK's 6%. But the only Ga and In among them, in GaO and InO, were 46 and 68% too small in HSE06, 30 and 44% in r²SCAN, and 10 and 12% in LAK. We found no measured coupling of a vacancy, or in a film.", "series": "Hyperfine couplings: oxygen vacancies in amorphous InGaZnO₄ of low density (4.75 g/cm³)", "cell": {"name": "cell 5, site 161", "atoms_with_no_defect": "In24 Ga24 Zn24 O96", "side_Å": 13.77, "film's_density_g/cm³": 4.75}, "charge": "+1", "metals_about_the_vacant_site_in_the_perfect_film": "In2Ga", "atoms_within_4_Å_of_the_defect_or_described_below,_by_their_numbers_in_this_cell,_xyz_in_Å": "the vacant site: 0.00 0.00 0.00; Ga 41: 0.54 -0.36 -1.77; In 19: -1.79 -0.77 0.29; O 113: -0.96 -0.36 2.21; In 5: 1.11 0.01 2.20; O 98: -0.70 0.67 -2.61; O 102: 2.18 0.41 -1.81; O 109: 2.17 -1.55 1.29; O 139: 2.17 1.56 1.39; O 161: 0.35 -2.16 -2.08; O 155: -0.91 -2.89 0.68; O 77: -2.98 0.76 -0.51; Ga 33: -2.17 1.63 -1.94; In 12: 3.41 1.28 -0.31; In 9: 1.12 -3.37 1.67; Zn 49: -0.29 -3.85 -1.03; In 16: -1.67 0.37 -4.57; Zn 68: -4.91 0.64 -0.79", "electrons": "one more than O²⁻, OH⁻, H⁻ and H₂ need", "energy_over_the_mean_of_the_two_neighbouring_charges'_forms_in_HSE06_in_dft,_which_is_positive_if_this_form_is_never_the_stable_one_eV": 0.3, "spin's_spread": {"r²SCAN": 0.052, "LAK": 0.053, "HSE06": 0.046}, "atom_with_the_most_spin_in_its_sphere": {"r²SCAN": "In 19", "LAK": "In 19", "HSE06": "In 19"}, "nuclei,_which_are_any_H_and_the_atoms_with_the_most_spin_or_contact_density": [{"nucleus": "¹¹⁵In of atom 19", "neighbours": "O at 2.10, 2.13, 2.23 and 2.33 Å; nearest metal Ga at 2.91 Å", "from_the_defect_Å": 1.97, "in_the_perfect_film": "O at 2.07, 2.09, 2.10, 2.23 and 2.37 Å; nearest metal Ga at 2.90 Å", "moved_from_there_Å": 0.24, "spin_in_s,_p_and_d": {"r²SCAN": "0.080 0.059 0.012", "LAK": "0.082 0.064 0.009", "HSE06": "0.094 0.059 0.013"}, "isotropic_coupling_MHz": {"r²SCAN": 2467, "LAK": 2359, "HSE06": 2645}, "principal_values_MHz": {"r²SCAN": [2398, 2404, 2600], "LAK": [2285, 2290, 2501], "HSE06": [2572, 2575, 2789]}}, {"nucleus": "⁶⁹Ga of atom 41", "neighbours": "O at 1.81, 1.82 and 1.83 Å; nearest metal In at 3.14 Å", "from_the_defect_Å": 1.89, "in_the_perfect_film": "O at 1.82, 1.84, 1.85 and 1.87 Å; nearest metal Ga at 3.21 Å", "moved_from_there_Å": 0.11, "spin_in_s,_p_and_d": {"r²SCAN": "0.027 0.053 0.013", "LAK": "0.025 0.050 0.013", "HSE06": "0.026 0.054 0.014"}, "isotropic_coupling_MHz": {"r²SCAN": 497, "LAK": 470, "HSE06": 476}, "principal_values_MHz": {"r²SCAN": [456, 457, 577], "LAK": [426, 427, 555], "HSE06": [436, 437, 557]}}, {"nucleus": "¹⁷O of atom 98", "neighbours_(and_how_many_O_each_metal_has)": "Ga at 1.82 Å (3 O), Ga at 1.88 Å (4 O), In at 2.21 Å (5 O)", "from_the_defect_Å": 2.78, "in_the_perfect_film": "Ga at 1.85 Å (4 O), Ga at 1.87 Å (4 O), In at 2.15 Å (5 O)", "moved_from_there_Å": 0.08, "spin_in_s,_p_and_d": {"r²SCAN": "0.004 0.060 0.000", "LAK": "0.005 0.064 0.000", "HSE06": "0.004 0.056 0.000"}, "isotropic_coupling_MHz": {"r²SCAN": -35.7, "LAK": -39.5, "HSE06": -34.2}, "principal_values_MHz": {"r²SCAN": [-23.0, -23.5, -60.5], "LAK": [-27.1, -27.6, -63.7], "HSE06": [-21.9, -22.7, -58.1]}}, {"nucleus": "¹⁷O of atom 77", "neighbours_(and_how_many_O_each_metal_has)": "Ga at 1.86 Å (4 O), Zn at 1.96 Å (4 O), In at 2.10 Å (4 O)", "from_the_defect_Å": 3.12, "in_the_perfect_film": "Ga at 1.86 Å (4 O), Zn at 1.94 Å (4 O), In at 2.09 Å (5 O)", "moved_from_there_Å": 0.03, "spin_in_s,_p_and_d": {"r²SCAN": "0.005 0.054 0.000", "LAK": "0.005 0.056 0.000", "HSE06": "0.006 0.055 0.000"}, "isotropic_coupling_MHz": {"r²SCAN": -46.5, "LAK": -47.4, "HSE06": -47.5}, "principal_values_MHz": {"r²SCAN": [-35.6, -36.0, -67.9], "LAK": [-37.0, -37.6, -67.7], "HSE06": [-36.3, -36.7, -69.6]}}, {"nucleus": "⁶⁷Zn of atom 68", "neighbours": "O at 1.96, 1.97, 1.98 and 2.01 Å; nearest metal Zn at 2.89 Å", "from_the_defect_Å": 5.02, "in_the_perfect_film": "O at 1.94, 1.98, 1.98 and 2.01 Å; nearest metal Zn at 2.88 Å", "moved_from_there_Å": 0.01, "spin_in_s,_p_and_d": {"r²SCAN": "0.003 0.003 0.002", "LAK": "0.002 0.003 0.002", "HSE06": "0.003 0.003 0.001"}, "isotropic_coupling_MHz": {"r²SCAN": 11.5, "LAK": 10.6, "HSE06": 10.8}, "principal_values_MHz": {"r²SCAN": [10.7, 10.8, 13.0], "LAK": [9.8, 9.9, 12.1], "HSE06": [10.1, 10.2, 12.1]}}, {"nucleus": "¹¹⁵In of atom 16", "neighbours": "O at 2.00, 2.07, 2.08, 2.21 and 2.22 Å; nearest metal Ga at 2.96 Å", "from_the_defect_Å": 4.88, "in_the_perfect_film": "O at 2.00, 2.08, 2.10, 2.15 and 2.25 Å; nearest metal Ga at 2.95 Å", "moved_from_there_Å": 0.07, "spin_in_s,_p_and_d": {"r²SCAN": "0.002 0.002 0.001", "LAK": "0.001 0.002 0.001", "HSE06": "0.002 0.002 0.001"}, "isotropic_coupling_MHz": {"r²SCAN": 48.5, "LAK": 40.1, "HSE06": 45.0}, "principal_values_MHz": {"r²SCAN": [45.0, 45.4, 55.2], "LAK": [36.3, 36.7, 47.2], "HSE06": [41.7, 41.9, 51.5]}}], "ESR_pattern's_standard_deviation_mT": {"whole": {"r²SCAN": 254.2, "LAK": 243.0, "HSE06": 272.4}, "without_the_nucleus_that_adds_most": {"r²SCAN": 21.1, "LAK": 19.7, "HSE06": 20.1}}, "run_times": ["r²SCAN single point with spin, and hyperfine couplings, in VASP (167 atoms): 2,712 s on 16 vCPUs (AMD EPYC).", "LAK single point with spin, and hyperfine couplings, in VASP (167 atoms): 3,062 s on 16 vCPUs (AMD EPYC).", "HSE06 single point with spin, and hyperfine couplings, in VASP (167 atoms): 4,905 s on 32 vCPUs (AMD EPYC)."]}